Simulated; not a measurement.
{"formula": "Rb3K2BaBr6", "space_group": "C2/m", "property": "electric field gradients and quadrupole couplings", "method": {"name": "r²SCAN+rVV10", "program": "dft", "known_error": "In our tests on 74 crystals, 83 quadrupole couplings of various elements lay typically 10% from the measured ones, and within 25% four times in five, though small ones can be far off."}, "notes": ["The gradients are for atoms at rest. Vzz is the tensor's principal value of largest size. A coupling is the size of eQVzz/h, for the isotope's tabulated quadrupole moment Q (Stone, IAEA, INDC(NDS)-0833, 2021). A site's number counts its element's sites in the structure's order."], "caution": "Some of these results are doubtful; see the notes after them.", "values": {"sites": {"Rb1": {"Vzz_1e21_V_per_m2": -1.15, "asymmetry": 0.84, "isotope": "87Rb", "quadrupole_coupling_size_MHz": 3.71, "highest_NQR_line_MHz": 2.06}, "Rb2": {"Vzz_1e21_V_per_m2": -1.62, "asymmetry": 0.02, "isotope": "87Rb", "quadrupole_coupling_size_MHz": 5.22, "highest_NQR_line_MHz": 2.61}, "K": {"Vzz_1e21_V_per_m2": -0.26, "asymmetry": 0.22, "isotope": "39K", "quadrupole_coupling_size_MHz": 0.374, "highest_NQR_line_MHz": 0.188}, "Ba": {"Vzz_1e21_V_per_m2": -1.24, "asymmetry": 0.38, "isotope": "137Ba", "quadrupole_coupling_size_MHz": 7.06, "highest_NQR_line_MHz": 3.61}, "Br1": {"Vzz_1e21_V_per_m2": -1.48, "asymmetry": 0.74, "Vzz_axis": "along b", "isotope": "79Br", "quadrupole_coupling_size_MHz": 11.1, "highest_NQR_line_MHz": 6.03}, "Br2": {"Vzz_1e21_V_per_m2": -0.95, "asymmetry": 0.76, "Vzz_axis": "along b", "isotope": "79Br", "quadrupole_coupling_size_MHz": 7.12, "highest_NQR_line_MHz": 3.89}, "Br3": {"Vzz_1e21_V_per_m2": 0.52, "asymmetry": 0.8, "Vzz_axis": "along b", "isotope": "79Br", "quadrupole_coupling_size_MHz": 3.85, "highest_NQR_line_MHz": 2.12}}}, "structure": {"cell": {"a": 20.886, "b": 4.618, "c": 9.847, "beta": 104.1}, "sites": [["Rb", "2a", 0, 0, 0], ["Rb", "4i", 0.332, 0, 0.6701], ["K", "4i", 0.3319, 0, 0.1615], ["Ba", "2c", 0, 0, 0.5], ["Br", "4i", 0.1613, 0, 0.5896], ["Br", "4i", 0.1694, 0, 0.0759], ["Br", "4i", 0.4972, 0, 0.2539]], "relaxed_in": "r²SCAN+rVV10", "starting_structure": "a calculated one from the Alexandria database"}, "ground_state": {"method": "r²SCAN+rVV10", "program": "dft", "energy_above_hull_meV_per_atom": 57, "magnetic_order": "none"}, "notes_on_the_results": {"notes": ["At Br3, a coarser mesh of k-points changes the gradient by 12%.", "By Löwdin's projections, Br1's p orbital along the axis of Vzz holds 1.91 electrons, and the two across it 1.89 each on average; Br2's p orbital along the axis of Vzz holds 1.93 electrons, and the two across it 1.93 each on average; Br3's p orbital along the axis of Vzz holds 1.85 electrons, and the two across it 1.88 each on average. These counts move charge from anions to cations, so they compare only between sites with like neighbours, and to about 0.03 electron. In our tests an imbalance of under 0.2 electron followed the gradient poorly.", "At Rb1, Rb2, K and Ba, a coarser mesh of k-points may change the gradient by up to a quarter, or by 0.04 × 10²¹ V/m² where it is small.", "Where the asymmetry is near 1, Vzz's sign and axis say little.", "The remaining notes are on the crystal's structure and ground state.", "The ground state's Fermi level lies about 0.7 eV above a gap of about 4.7 eV, with 1 electron between them for every 12 atoms."]}, "run_times": {"this_property": ["r²SCAN+rVV10 single point with electric field gradients, 2 runs (12 atoms): 25 s (192 k-points) and 45 s (450 k-points) on 16 vCPUs (Intel Xeon).", "r²SCAN+rVV10 single point (12 atoms, 192 k-points): 29 s on 16 vCPUs (Intel Xeon).", "Together these used 26 vCPU-minutes."]}}